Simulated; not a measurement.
{"formula": "CaPtGe2", "space_group": "Cmcm", "property": "Seebeck coefficient against doping and temperature", "of": {"carriers": "holes"}, "method": {"name": "Boltzmann equation at a constant relaxation time, on r²SCAN's bands with spin–orbit coupling", "program": "The DFT code and BoltzTraP2 26.3.1", "known_error": "In our tests on six undoped semimetals at 300 K, it had the wrong sign in four, and missed the measured coefficients by 9 to 177 μV/K. In later tests with the DFT code on ScAs and WSi₂, whose bands overlap by over 1 eV, it had the right signs, and missed their small coefficients by up to 7 μV/K. Our only test on a doped crystal whose bands overlap by over 0.1 eV in r²SCAN was Cu₃SbSe₄, which is really a semiconductor, and there it missed measured coefficients by up to 340 μV/K."}, "notes": ["Each mass is that of one parabolic band with as many holes and the same conductivity or Seebeck coefficient. Those are of the holes alone, and count the undoped crystal's own among them.", "The values without an axis are for grains of all orientations side by side.", "While one sign of carrier conducts, the coefficient depends on how the relaxation time changes with energy, and not on its length. The second set of values has scattering in proportion to the density of states, which in doped crystals missed measurements by more, nearly always falling short, and sometimes had the wrong sign. Among undoped semimetals it had the measured sign in CoSi, NbP, NbAs, TaAs and ScAs, but on r²SCAN's bands not in Fe₂VAl.", "Doping only moves the Fermi level in the static crystal's bands, which is crude at 10²¹ per cm³. Phonon drag and polarons are left out, and whether the crystal can be so doped or so heated isn't calculated."], "caution": "Some of these results are doubtful; see the notes after them.", "values": {"seebeck_coefficient_microvolt_per_K": null}, "structure": {"cell": {"a": 4.446, "b": 15.975, "c": 8.866}, "sites": [["Ca", "4a", 0, 0, 0], ["Ca", "4c", 0, 0.2012, 0.25], ["Pt", "8f", 0, 0.3511, 0.4993], ["Ge", "4c", 0, 0.4211, 0.25], ["Ge", "4c", 0, 0.5738, 0.25], ["Ge", "8f", 0, 0.1967, 0.6017]], "relaxed_in": "r²SCAN", "starting_structure": "a calculated one from the Open Quantum Materials Database"}, "ground_state": {"method": "r²SCAN", "program": "dft", "energy_above_hull_meV_per_atom": 0, "magnetic_order": "none"}, "notes_on_the_results": {"notes": ["The interpolation misses further points by about 12 meV, which is more than our check allows. So the figures are only a guide, and aren't counted as this crystal's values.", "The undoped crystal's own electrons and holes change the coefficient by 10 μV/K or more up to 10²¹ per cm³ at 300 K, up to 10²¹ at 600 K and up to 10²¹ at 900 K, and the second set's often at heavier doping and lower temperature too. Those values, of which some even have their sign reversed, hang on the overlap, and on giving electrons and holes the same relaxation time.", "The bands have an overlap of 1.85 eV, against an overlap of 1.91 eV without spin–orbit coupling. A narrow gap or an overlap can change much with the method, and these results with it.", "Within 0.3 eV of their top, the valence bands have maxima at Γ (one valley).", "BoltzTraP2 interpolated the bands from 727 k-points that symmetry leaves distinct, and misses further points in and around the overlap by about 12 meV.", "If the real crystal has a gap, even HSE06 may leave it too narrow or closed, since the structure was relaxed without one, which can move the bonds that set it.", "The undoped values hang on the overlap, and the coefficient above all on the assumption that electrons and holes have the same relaxation time.", "The highest power factor is sought among the dopings of 10¹⁷ to 10²¹ per cm³ that give the coefficient the carriers' own sign, and leave the Fermi level within 0.5 eV of the overlap. At 300 K it is still rising at one of those limits. At 600 and 900 K there is no such doping. At 300 K its coefficient is under 100 μV/K in size, so the carriers' own conduction of heat would leave a poor thermoelectric."]}, "run_times": {"this_property": ["r²SCAN+SOC single point with band energies, 7 runs (16 atoms, 162 k-points): from 57 s (bands at 34 k-points) to 2.6 min (bands at 132 k-points) on 16 vCPUs (AMD EPYC), summing to 13 min.", "BoltzTraP2, band interpolation and Boltzmann transport (16 atoms, 18 bands, 727 irreducible k-points): 17 s on 4 vCPUs (AMD EPYC).", "BoltzTraP2, band interpolation and search for valleys (16 atoms, 18 bands, 727 irreducible k-points): 12 s on 4 vCPUs (AMD EPYC).", "Together these used 3.6 vCPU-hours."]}}